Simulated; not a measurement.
{"formula": "MgAu2Zn3", "space_group": "Immm", "property": "Bader charges", "method": {"name": "r²SCAN, with Bader's analysis of the density", "program": "our DFT code", "known_error": "In our tests on over 100 crystals, our DFT code's and VASP's mean charges of an element differed by 0.01 e in the median, and by about 0.3 e at most, in perchlorates, where our DFT code's match a calculation with all the electrons."}, "notes": ["Sites are numbered by element in the order of the structure's list, and are given only where an element's atoms differ by 0.05 e or more.", "A Bader charge is not an oxidation state: in a salt it's usually smaller, and in an alloy it also counts how the atoms share the space.", "Our own script averages the atoms' charges, and gives any maximum of the density on a bond between two like atoms of a non-metal or metalloid to those atoms.", "Electrons between the atoms, as in an electride, count as an atom's unless the density has a maximum there.", "The values leave out spin–orbit coupling."], "caution": "The crystal's structure or ground state is in some doubt; see the notes after the results.", "structure": {"cell": {"a": 3.354, "b": 9.356, "c": 12.911}, "sites": [["Mg", "4i", 0, 0, 0.3589], ["Au", "4g", 0, 0.3524, 0], ["Au", "4j", 0.5, 0, 0.1857], ["Zn", "4h", 0, 0.3642, 0.5], ["Zn", "8l", 0, 0.2191, 0.1749]], "relaxed_in": "r²SCAN", "starting_structure": "a calculated one from the Alexandria database"}, "values": {"mean_charges_e": {"Mg": 1.62, "Au": -1.23, "Zn": 0.28}, "charges_of_unlike_sites_e": {"Au1": -1.35, "Au2": -1.12, "Zn1": 0.43, "Zn2": 0.21}, "mean_basin_volumes_Å3": {"Mg": 6.0, "Au": 25.5, "Zn": 14.8}}, "ground_state": {"method": "r²SCAN", "program": "our DFT code", "energy_above_hull_meV_per_atom": 45, "magnetic_order": "none"}, "notes_on_the_results": {"notes": ["The remaining notes are on the crystal's structure and ground state.", "The crystal's relaxation moved far from the starting structure."]}, "run_times": {"this_property": ["Our DFT code, r²SCAN single point with Bader charges (12 atoms, 432 k-points): 71 s on 4 vCPUs (Intel Xeon)."]}}